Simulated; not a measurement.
{"formula": "SbOF", "space_group": "Pbca", "property": "orbital make-up of the electronic states", "method": {"name": "r²SCAN+rVV10, with Löwdin's projections of the states", "program": "our DFT code", "known_error": "In our tests on 61 crystals, our DFT code and VASP agreed within 0.05 eV on a centre and 1 point on a share nine times in ten, but another choice of orbitals often changes a share by 10 to 60% of itself, and typically moves a centre by 0.1 eV, or by 0.3 for an early metal's d and 0.7 for a metal's p."}, "notes": ["Our DFT code projects the states on free atoms' orbitals, made orthogonal by Löwdin's method, and our own script averages over energy, so counts and shares are approximate.", "A shell's centre is the mean energy of the middle 80% of its filled states, over all its element's atoms, and its marks are the means around their 10% and 90% points. Its count includes its share of the bonds, so a formally empty shell has one too.", "What a shell has below the lowest energy that is counted, as in the 2s bands of N, O and F, is left out, so its count can be short.", "Energies are from the valence-band top, and states are counted down to −12 eV, or −17 for Sb 5s. A shell may have gaps between its marks, so its centre is a mean and needn't be a level. Weight in a distant band can pull a mark far out, and the centre too.", "The shares of the highest filled and the lowest empty state are means over any states that are degenerate with them. Those within 0.3 eV can differ, since a flatter band nearby can outweigh that state.", "The rest of the states lies in shells that aren't named, such as most elements' outer s, or in no orbital, as between the atoms.", "These states are calculated without spin–orbit coupling, which would split Sb 5p.", "The remaining notes are on the crystal's structure and ground state.", "The gap in r²SCAN+rVV10 is typically 20 to 30% too narrow, by our tests."], "structure": {"cell": {"a": 5.447, "b": 12.181, "c": 11.657}, "sites": [["Sb", "8c", 0.1826, 0.2104, 0.1452], ["Sb", "8c", 0.2215, 0.5079, 0.3871], ["O", "8c", 0.0702, 0.0858, 0.0463], ["O", "8c", 0.1276, 0.6247, 0.2631], ["F", "8c", -0.0037, 0.6911, 0.0535], ["F", "8c", -0.0009, 0.091, 0.8031]], "relaxed_in": "r²SCAN+rVV10", "starting_structure": "a calculated one from the Materials Project"}, "values": {"filled_shells": {"Sb 5s": {"electrons_per_atom": 1.6, "centre_eV": -5.66, "lower_mark_eV": -9.2, "upper_mark_eV": -0.5}, "Sb 5p": {"electrons_per_atom": 1.4, "centre_eV": -3.49, "lower_mark_eV": -5.6, "upper_mark_eV": -0.5}, "O 2p": {"electrons_per_atom": 5.0, "centre_eV": -3.15, "lower_mark_eV": -7.2, "upper_mark_eV": -0.8}, "F 2p": {"electrons_per_atom": 5.6, "centre_eV": -3.84, "lower_mark_eV": -5.8, "upper_mark_eV": -2.2}}, "shares_within_0.3_eV_of_the_valence_band_top_percent": {"O 2p": 37, "Sb 5s": 25, "Sb 5p": 23, "F 2p": 13, "the rest": 2}, "shares_within_0.3_eV_of_the_conduction_band_bottom_percent": {"Sb 5p": 75, "F 2p": 6, "O 2p": 3, "Sb 5s": 2, "the rest": 14}, "shares_of_the_highest_filled_state_percent": {"O 2p": 40, "Sb 5s": 26, "Sb 5p": 23, "F 2p": 9, "the rest": 2}, "shares_of_the_lowest_empty_state_percent": {"Sb 5p": 76, "F 2p": 5, "Sb 5s": 3, "O 2p": 2, "the rest": 14}}, "ground_state": {"method": "r²SCAN+rVV10", "program": "our DFT code", "energy_above_hull_meV_per_atom": 0, "magnetic_order": "none"}, "run_times": {"this_property": ["Our DFT code, r²SCAN+rVV10 single point with density of states (48 atoms, 45 k-points, 250-point k-mesh for the density of states): 2.4 min on 16 vCPUs (AMD EPYC)."]}}